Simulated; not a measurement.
{"formula": "Ba4Nd4Zn3PtO15", "space_group": "P6_3mc", "property": "electric field gradients and quadrupole couplings", "method": {"name": "r²SCAN", "program": "our DFT code", "known_error": "In our tests on 74 crystals, 83 quadrupole couplings of various elements lay typically 10% from the measured ones, and within 25% four times in five, though small ones can be far off."}, "notes": ["The gradients are for atoms at rest. Vzz is the tensor's principal value of largest size. A coupling is the size of eQVzz/h, for the isotope's tabulated quadrupole moment Q (Stone, IAEA, INDC(NDS)-0833, 2021). A site's number counts its element's sites in the structure's order.", "Spin–orbit coupling is left out, which can move the gradients at and beside Pt. In our tests it moved some heavy elements' by next to nothing, and Bi's in Bi₂Se₃ by over half.", "Any hyperfine field from the 4f moments of Nd is left out.", "The remaining notes are on the crystal's structure and ground state.", "Nd is calculated as trivalent, with its 4f electrons held in the core, so their moment and levels are left out. Its PAW file is pslibrary's, regenerated with an added f projector that was set by agreement with VASP.", "The gap in r²SCAN is usually too narrow, but the 4f levels that are left out, above all Pr's and Tb's, can really lie inside a wide gap, and make the real one narrower still.", "With spin–orbit coupling a gap in r²SCAN is usually too narrow, so it needn't be nearer the real one than the gap without.", "The ground state's values with spin–orbit coupling are our DFT code's without it, plus the changes that VASP finds in r²SCAN, since our DFT code can't add it with our PAW files that hold 4f electrons in the core."], "caution": "The crystal's structure or ground state is in some doubt; see the notes after the results.", "structure": {"cell": {"a": 11.748, "c": 6.8}, "sites": [["Ba", "2b", "1/3", "2/3", 0], ["Ba", "6c", 0.1726, 0.8274, 0.3161], ["Nd", "2a", 0, 0, 0.4928], ["Nd", "6c", 0.4767, 0.5233, 0.6621], ["Zn", "6c", 0.1716, 0.8284, 0.8325], ["Pt", "2b", "1/3", "2/3", 0.4761], ["O", "6c", 0.0844, 0.9156, 0.7248], ["O", "6c", 0.251, 0.749, 0.6477], ["O", "6c", 0.4161, 0.5839, 0.3161], ["O", "12d", 0.0577, 0.3943, 0.9601]], "relaxed_in": "r²SCAN", "starting_structure": "a measured one from the Crystallography Open Database"}, "values": {"sites": {"Ba1": {"Vzz_1e21_V_per_m2": -14.1, "asymmetry": 0.0, "isotope": "137Ba", "quadrupole_coupling_size_MHz": 80.4, "highest_NQR_line_MHz": 40.2}, "Ba2": {"Vzz_1e21_V_per_m2": 9.78, "asymmetry": 0.69, "isotope": "137Ba", "quadrupole_coupling_size_MHz": 55.8, "highest_NQR_line_MHz": 30.0}, "Nd1": {"Vzz_1e21_V_per_m2": null}, "Nd2": {"Vzz_1e21_V_per_m2": null}, "Zn": {"Vzz_1e21_V_per_m2": 10.1, "asymmetry": 0.04, "Vzz_axis": "at 85° to its shortest bond (to O)", "isotope": "67Zn", "quadrupole_coupling_size_MHz": 29.9, "highest_NQR_line_MHz": 8.98}, "Pt": {"Vzz_1e21_V_per_m2": null}, "O1": {"Vzz_1e21_V_per_m2": 2.97, "asymmetry": 0.38, "isotope": "17O", "quadrupole_coupling_size_MHz": 1.84, "highest_NQR_line_MHz": 0.536}, "O2": {"Vzz_1e21_V_per_m2": 12.2, "asymmetry": 0.1, "isotope": "17O", "quadrupole_coupling_size_MHz": 7.58, "highest_NQR_line_MHz": 2.27}, "O3": {"Vzz_1e21_V_per_m2": 12.6, "asymmetry": 0.06, "isotope": "17O", "quadrupole_coupling_size_MHz": 7.81, "highest_NQR_line_MHz": 2.34}, "O4": {"Vzz_1e21_V_per_m2": 3.28, "asymmetry": 0.41, "isotope": "17O", "quadrupole_coupling_size_MHz": 2.03, "highest_NQR_line_MHz": 0.59}}}, "ground_state": {"method": "r²SCAN", "program": "our DFT code", "energy_above_hull_meV_per_atom": 0, "magnetic_order_without_4f_moments": "none"}, "notes_on_the_results": {"notes": ["In 10²¹ V/m², Vzz comes out as −25.5 (asymmetry 0.00) at Nd1 and −2.93 (asymmetry 0.63) at Nd2. That isn't given as a value, since the 4f electrons are frozen as a round shell, which leaves out their own gradient.", "In 10²¹ V/m², Vzz comes out as −0.99 (asymmetry 0.00) at Pt. That isn't given as a value, since it's what is left of large parts that cancel, on which our codes have disagreed.", "Among the atoms of Zn, Vzz lies along 6 different directions.", "The remaining notes are on the crystal's structure and ground state.", "The ground state's band edges weren't searched for again with spin–orbit coupling, so its gap with that may be too wide."]}, "run_times": {"this_property": ["Our DFT code, r²SCAN single point with electric field gradients (54 atoms, 96 k-points): 78 s on 16 vCPUs (AMD EPYC)."]}}